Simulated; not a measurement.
{"material": "amorphous Si₆₄N₃₆ at 2.362 g/cm³", "nominal_atomic_percent": {"N": 36.0, "Si": 64.0}, "how_its_cells_were_made": "Learned potentials (NEPs) cooled 6 melts of about 100 atoms (starting temperature 3100 to 3500 K) at 5.8 to 23 K/ps, at the stated density. Of several coolings of each, the amorphous one of lowest energy was annealed by the learned potential PET-MAD. The amorphous ones were 6 from NEP89. VASP, in r²SCAN+rVV10 without spin, then relaxed each glass's atoms at 0 K. Springs hindered gas molecules from forming while it was hot. The density is an input. So fast a quench leaves far more dangling bonds than a real film has, and the composition may really crystallise or unmix.", "cell": "Number 6 of 6. One cell's values scatter about the glass's.", "atoms_in_the_cell": {"N": 36, "Si": 64}, "structure": {"method": "A learned potential's quench, last relaxed in r²SCAN+rVV10 by our DFT code.", "cubic_cell_side_angstrom": 11.74, "positions_angstrom": {"N": [[6.78, 2.67, 6.6], [1.44, 1.52, 4.74], [5.82, 3.37, 9.13], [5.93, 4.16, 4.4], [1.88, 4.08, 6.03], [4.37, 10.35, 5.18], [7.75, 1.23, 8.81], [9.21, 10.47, 5.25], [3.39, 4.74, 0.75], [0.62, 4.47, 8.5], [11.71, 11.23, 6.42], [2.79, 3.96, 3.44], [9.38, 0.36, 10.38], [4.89, 4.83, 6.95], [9.27, 10.48, 8.03], [0.53, 2.01, 7.34], [8.03, 3.11, 10.89], [6.88, 10.35, 9.35], [7.82, 6.59, 1.22], [4.08, 2.36, 5.69], [2.17, 9.07, 6.58], [9.58, 1.44, 6.36], [11.65, 0.52, 2.2], [7.19, 3.75, 1.87], [3.16, 2.86, 8.2], [6.19, 8.49, 11.56], [10.17, 2.76, 9.03], [2.67, 0.18, 6.93], [5.33, 5.66, 2.4], [5.18, 0.84, 7.99], [6.92, 9.53, 4.18], [5.95, 4.99, 11.47], [3.81, 5.36, 9.57], [6.77, 10.76, 6.65], [10.33, 4.13, 6.69], [4.37, 9.94, 8.03]], "Si": [[8.3, 11.36, 9.2], [6.43, 2.04, 8.16], [0.27, 10.49, 2.28], [11.04, 3.65, 3.5], [9.81, 7.56, 3.57], [10.85, 7.46, 11.35], [11.02, 10.41, 8.15], [6.0, 3.1, 3.0], [8.63, 9.62, 3.8], [9.45, 4.21, 5.17], [0.74, 0.97, 0.62], [7.81, 6.52, 9.07], [0.45, 9.4, 6.28], [2.26, 7.85, 3.27], [1.31, 5.01, 3.27], [4.11, 4.27, 2.29], [6.63, 8.6, 9.86], [6.08, 10.8, 5.05], [11.17, 4.05, 9.75], [4.42, 8.51, 9.08], [10.29, 0.12, 5.41], [1.44, 7.1, 11.26], [5.09, 6.49, 6.28], [5.42, 3.53, 5.87], [5.97, 5.98, 4.07], [10.69, 9.69, 0.38], [4.48, 8.04, 11.45], [0.12, 8.73, 3.97], [3.78, 1.49, 7.23], [8.08, 0.63, 1.83], [6.95, 1.04, 3.85], [2.81, 6.79, 9.08], [11.32, 5.43, 7.38], [9.59, 6.41, 1.42], [3.82, 9.61, 3.62], [10.13, 6.27, 9.39], [3.37, 10.32, 6.66], [11.66, 1.38, 3.74], [8.89, 1.99, 9.85], [6.63, 5.31, 1.3], [7.47, 7.38, 6.82], [8.65, 10.16, 1.49], [8.32, 6.26, 4.88], [8.16, 2.28, 5.56], [11.0, 11.5, 10.66], [4.37, 4.15, 8.49], [1.28, 5.69, 5.62], [5.78, 10.93, 8.07], [2.53, 10.74, 1.73], [10.58, 2.53, 7.34], [1.18, 0.79, 6.32], [8.28, 9.86, 6.68], [0.29, 3.35, 0.1], [10.22, 4.07, 1.4], [1.68, 5.11, 0.82], [7.11, 8.24, 1.25], [1.6, 3.38, 7.61], [8.32, 2.88, 0.9], [2.72, 7.3, 6.68], [2.6, 2.95, 4.88], [4.33, 5.6, 11.25], [6.87, 4.29, 10.18], [5.88, 8.41, 3.27], [2.65, 8.55, 0.99]]}}, "density": {"method": "It's an input.", "g_per_cm3": 2.36}, "pressure": {"method": "The static pressure at that density, in r²SCAN+rVV10 by our DFT code.", "known_error": "It was within 1.5 GPa of VASP's in 19 films. It depends on the quench, and isn't a prediction of a deposited film's stress.", "gpa": -5.6}, "thermal_conductivity": {"method": "Calculated by the harmonic theory of Allen and Feldman, in r²SCAN+rVV10 without spin, by our plane-wave PAW DFT code. That relaxed the cell's atoms again at its volume, to 0.003 eV/Å, and found its force constants by perturbation theory, at 500 eV and the k-point (¼, ¼, ¼). They were interpolated to 4×4×4 wavevectors. The long-ranged forces of the Born charges are left out in this cell, where the filled and empty levels at that k-point, which may be a defect's, lie within 0.5 eV, and the levels there are smeared by 0.05 eV. A mode's diffusivity sums its couplings to the others by the heat flux, and we gave that sum's delta function a Gaussian's standard deviation of 1.4 meV, which is four spacings of the lower half of the modes. The modes have Bose–Einstein statistics, and the structure is frozen at every temperature. Anharmonicity, the long free paths of sound waves, any electrons' heat and a film's interfaces are left out.", "known_error": "It failed its check, and can read far too low. For 17 films of silicon nitride, silicon and carbon at room temperature, it gave a median 0.7 of the measured value, and 0.4 to 1.0 for eight in ten. It told them apart no better than one constant does. Hydrogenated silicon came out at a third of the measured value, and a bulk diamond-like carbon at under a tenth. Three carbon films read 0.8 to 1.5 at room temperature, and 0.4 to 0.9 at 100 K.", "cautions": ["Some of these results are doubtful; see the notes after them."], "at_300_k_w_per_m_k": 0.812, "along_x_y_and_z_at_300_k_w_per_m_k": [0.884, 0.723, 0.828], "by_temperature_w_per_m_k": {"100 K": 0.404, "150 K": 0.58, "200 K": 0.692, "250 K": 0.764, "300 K": 0.812, "400 K": 0.869, "500 K": 0.9, "600 K": 0.918}, "notes_on_the_results": {"cautions": ["In this cell, halving or doubling the Gaussian changes the value at 100 K by 15%."]}}, "notes_on_the_results": {"remarks": ["The cells that count have small voids, as 2% of their volume lies over 2.5 Å from any atom."]}, "run_times": ["r²SCAN+rVV10 relaxation, perturbation theory and Allen–Feldman sums in our DFT code (100 atoms): 677 s on 16 vCPUs (AMD EPYC)."]}